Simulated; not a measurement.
{"formula": "AgScSbS4", "space_group": "Imma", "property": "relaxed structure and formation energy", "method": {"name": "r²SCAN", "program": "dft", "known_error": "On compounds other than oxides and halides in our tests, it missed measured formation enthalpies by 0.06 eV per atom and volumes by 1.6% on average. Its competing phases and elements may have used one too. Put on one zero, their energies agreed within 0.13 meV per atom in nine of ten, but about one magnetic run in fifty ended in another state."}, "notes": ["A learned potential took the relaxation's first steps, and DFT finished it. No distortion of lower symmetry was looked for, except any that an order of spins or orbitals brings, so the crystal may be unstable against one.", "The values with spin–orbit coupling rest on a further run, with no atom moved. All the others leave it out.", "The hull is built from a list of measured and predicted phases of these elements, in the same method. Most of those were relaxed by a learned potential and then loosely by DFT, which in a few left the potential's cell as it was.", "In our tests the cohesive energies of 22 transition metals missed by 0.4 eV per atom on average, and a compound carries its elements' errors in proportion.", "The states at the Fermi level are averaged over about 0.1 eV.", "A label such as S1 counts that element's sites, in the structure's order.", "Our list of phases has no other structure of this formula, so none was compared."], "structure": {"cell": {"a": 7.579, "b": 7.683, "c": 10.898}, "sites": [["Ag", "4e", 0, 0.25, 0.6376], ["Sc", "4c", 0.25, 0.25, 0.25], ["Sb", "4a", 0, 0, 0], ["S", "8h", 0, 0.0217, 0.2385], ["S", "8i", 0.2423, 0.25, 0.0114]], "relaxed_in": "r²SCAN", "before_relaxation": {"source": "a calculated one from the Alexandria database", "space_group": "Imma", "cell": {"a": 7.621, "b": 7.746, "c": 10.939}, "sites": [["Ag", "4e", 0, 0.25, 0.6384], ["Sc", "4c", 0.25, 0.25, 0.25], ["Sb", "4a", 0, 0, 0], ["S", "8h", 0, 0.0231, 0.2392], ["S", "8i", 0.242, 0.25, 0.0116]]}}, "values": {"formation_energy_eV_per_atom": -0.912, "energy_above_hull_meV_per_atom": 23, "cohesive_energy_eV_per_atom": 3.95, "band_gap_eV": 0.0, "states_at_fermi_level_per_eV_per_atom": 0.3, "unenhanced_sommerfeld_coefficient_mJ_per_K2_per_mol_of_atoms": 0.72, "density_g_per_cm3": 4.22, "volume_Å3_per_atom": 22.66, "magnetic_order": "none", "formation_energy_with_spin_orbit_eV_per_atom": -0.907, "band_gap_with_spin_orbit_eV": 0.0, "states_at_fermi_level_with_spin_orbit_per_eV_per_atom": 0.31, "dimensions_of_bonding": 3, "is_polar": false, "nearest_neighbours_Å": {"Ag–S": 2.49, "Sc–S": 2.59, "Sb–S": 2.6}, "neighbours": {"Ag": "4 S (2 at 2.49 and 2 at 2.54 Å) [AgS₄ tetrahedron, angles 101 to 114°]", "Sc": "6 S (4 at 2.59 and 2 at 2.60 Å) [ScS₆ octahedron, angles 85 to 95°]", "Sb": "6 S (2 at 2.60 and 4 at 2.66 Å) [SbS₆ octahedron, angles 85 to 95°]", "S1": "1 Ag at 2.49 Å, 2 Sc at 2.59 Å and 1 Sb at 2.60 Å", "S2": "1 Ag at 2.54 Å, 1 Sc at 2.60 Å and 2 Sb at 2.66 Å"}, "shortest_distances_of_other_pairs_Å": {"Sc–Sc": 3.79, "Sc–Sb": 3.83, "Sb–Sb": 3.84}, "lowest_mixture_of_other_formulas": [{"formula": "AgSbS2", "space_group": "C2/c", "share_of_atoms": 0.571, "formation_energy_eV_per_atom": -0.264, "structure_is_from": "the Materials Project"}, {"formula": "Sc2S3", "space_group": "Fddd", "share_of_atoms": 0.357, "formation_energy_eV_per_atom": -2.197, "structure_is_from": "the Materials Project"}, {"formula": "S", "share_of_atoms": 0.071}], "energy_above_that_mixture_meV_per_atom": 23}, "notes_on_the_results": {"notes": ["Through its 4 S, Ag shares corners with 6 Sc and 6 Sb. Through its 6 S, Sc shares edges with 2 Sc and 4 Sb, and corners with 6 Ag. Through its 6 S, Sb shares edges with 4 Sc and 2 Sb, and corners with 6 Ag.", "The formation energy is relative to fcc Ag, hcp Sc (ferromagnetic in r²SCAN, unlike the real metal; the moments lower that metal by about 40 meV per Sc atom), rhombohedral Sb and orthorhombic S₈.", "No lower state came from starting with parallel spins."]}, "run_times": {"relaxation_and_ground_state": ["The learned potential PET-MAD, first guess at the structure, which DFT may not use (14 atoms): 10 s on 4 vCPUs (AMD EPYC).", "r²SCAN single point, 2 runs (14 atoms): 13 s (3×3×3 k-mesh, spin-polarised) and 14 s (5×5×5 k-mesh, light settings) on 4 vCPUs (AMD EPYC).", "r²SCAN single point, 3 runs (14 atoms): from 8 s (5×5×5 k-mesh, spin-polarised, light settings) to 12 s (300 k-points) on 16 vCPUs (AMD EPYC), summing to 29 s.", "r²SCAN relaxation (14 atoms, 5×5×5 k-mesh, 6 steps): 14 s on 16 vCPUs (AMD EPYC).", "r²SCAN single point with band energies (14 atoms, 144 k-points, bands at 153 k-points): 21 s on 16 vCPUs (AMD EPYC).", "r²SCAN single point with density of states (14 atoms, 4×4×4 k-mesh, 8×8×8 k-mesh for the density of states): 8 s on 16 vCPUs (AMD EPYC).", "r²SCAN+SOC single point with density of states (14 atoms, 4×4×4 k-mesh, 8×8×8 k-mesh for the density of states): 41 s on 16 vCPUs (AMD EPYC).", "Together these used 33 vCPU-minutes."]}}